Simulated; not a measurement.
{"formula": "LiBaGe2", "space_group": "Pnma", "property": "Bader charges", "method": {"name": "r²SCAN, with Bader's analysis of the density", "program": "our DFT code", "known_error": "In our tests on over 100 crystals, our DFT code's and VASP's mean charges of an element differed by 0.01 e in the median, and by about 0.3 e at most, in perchlorates, where our DFT code's match a calculation with all the electrons."}, "notes": ["Sites are numbered by element in the order of the structure's list, and are given only where an element's atoms differ by 0.05 e or more.", "A Bader charge is not an oxidation state: in a salt it's usually smaller, and in an alloy it also counts how the atoms share the space.", "Our own script averages the atoms' charges, and gives any maximum of the density on a bond between two like atoms of a non-metal or metalloid to those atoms.", "Electrons between the atoms, as in an electride, count as an atom's unless the density has a maximum there."], "structure": {"cell": {"a": 7.424, "b": 4.649, "c": 11.908}, "sites": [["Li", "4c", 0.1153, 0.25, 0.0636], ["Ba", "4c", 0.134, 0.25, 0.36], ["Ge", "4c", 0.0348, 0.25, 0.8393], ["Ge", "4c", 0.2021, 0.25, 0.6537]], "relaxed_in": "r²SCAN", "starting_structure": "a calculated one from the Materials Project"}, "values": {"mean_charges_e": {"Li": 0.86, "Ba": 1.24, "Ge": -1.05}, "charges_of_unlike_sites_e": {"Ge1": -1.11, "Ge2": -0.99}, "mean_basin_volumes_Å3": {"Li": 4.2, "Ba": 29.2, "Ge": 34.7}}, "ground_state": {"method": "r²SCAN", "program": "our DFT code", "energy_above_hull_meV_per_atom": 0, "magnetic_order": "none"}, "run_times": {"this_property": ["Our DFT code, r²SCAN single point with Bader charges (16 atoms, 210 k-points): 15 s on 16 vCPUs (AMD EPYC)."]}}